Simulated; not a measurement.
{"film": "porous organosilicate glass (SiCOH) with two methyl groups to three Si", "guest": "Y", "charge": "+1", "method": "Plane-wave PAW DFT in our DFT code, at Γ, in fixed periodic cells with one added atom of the guest. Many starts were proposed by a learned potential, and r²SCAN found every structure here, with a cutoff of 330 eV, coarse grids and a held total spin. Energies are single points at those structures, with a free spin and the program's search for lower electronic states, in r²SCAN, r²SCAN+rVV10 and PBEsol at 570 eV, and in HSE06 and DD-PBE0 at 510 eV. (The cutoffs are smooth, and the program's warnings quote their upper ends, 10% higher.) Another method may prefer another site, spin or path than r²SCAN's. DD-PBE0 is PBE0 with 1/ε∞ of exact exchange, here 0.54. A full shell with a wide gap was tested for a magnetic state only in r²SCAN. There is no spin–orbit coupling, and no thermal or zero-point term. A cell's highest filled and lowest empty Kohn–Sham levels are given where they lie at the guest, shifted for its images, which can put them outside the gap.", "cells": "The film is modelled by 5 periodic cells, with no surface, which were chosen from 12 for a low energy and a wide gap. Each was built from chosen groups, with no dangling bond, by Wooten, Winer and Weaire's bond switching on our own rough springs, at a chosen 1.12 g/cm³ and around a pore about 1 nm wide, so its chemistry is assumed, and a deposited film has more defects. The learned potential PET-MAD-S 1.6 then relaxed each, with or without a brief anneal, and kept whichever of 50 or more local disturbances lowered it, and r²SCAN+rVV10 relaxed it to zero stress. This record uses 3 of them.", "check_against_measurements": "This film and charge haven't been checked. In the method's main check, which it missed, singly charged ions' barriers in SiO₂ and As₂Se₃ were about a quarter too low. Six looser comparisons were from 56% too low to 31% too high, and four disputed or doubtful measurements were missed by factors of 2 to 9.", "known_errors": "Cells' barriers scatter by a median 21% of their mean. A missed chain leaves a barrier too high, and a missed site too low. Searched twice as hard from another seed, 11 barriers under 2.8 eV moved by a mean of 7% (37% at worst). Higher ones are usually too high: 11 moved by a mean of 12% (39% at worst), mostly downwards. The RPA, at r²SCAN's structures, differed from 113 full shells' barriers by a mean of 4%, and VASP's r²SCAN from 14 barriers by 1%. In cells four times as large, 9 barriers at charge +1 moved by a mean of 1.4%, and 3 other saddles weren't found again. Real films have rarer and deeper traps, and other defects, than a few small cells do.", "film_alone": {"atoms_in_a_cell": {"Si": 27, "C": 18, "O": 45, "H": 54}, "density_g_per_cm3": 1.29, "r²SCAN_permittivity_at_Γ_as_a_median_of_three_cells": {"static": 2.59, "optical": 1.85}, "gap_at_Γ_eV": {"r²SCAN": 6.39, "r²SCAN+rVV10": 6.26, "PBEsol": 5.65, "HSE06": 7.02, "DD-PBE0": 10.24}}, "definitions": "A cell's barrier is the highest top on the lowest chain of hops found that takes the guest from its lowest site to a site at least 10 Å away, and counts from the lowest site. The search, in r²SCAN, pulled the guest from the low sites in many directions, ran elastic bands between some of them, converged the saddles that mattered, and relaxed to both sides of each. The other methods were run only at the first site and r²SCAN's one or two highest tops, so they can miss their own highest. It's that atom's own barrier, with no field and no other defect. The charge is the whole cell's, and the barrier has no correction for its images. The film's strain energy is that of its atoms as they stand, with the guest taken away, over the untouched film. Its lasting change compares the last site with the first, each emptied and relaxed. Two of the film's atoms count as bonded up to 0.33 Å over their covalent radii's sum, unless both are Si, Ge, B or P and they share two or more N, O or C neighbours. A bond is listed as broken or made only if their distance also changes by over 0.5 Å, and a metal's contacts with metals, Si or Ge aren't listed.", "this_charge's_mean_energy_over_the_stablest_at_mid-gap_eV": {"r²SCAN": 0.0, "HSE06": 0.0}, "mean_barrier_eV": {"r²SCAN+rVV10": 5.08, "PBEsol": 4.74, "HSE06": 5.15, "DD-PBE0": 5.53}, "methods_spread_percent_of_r²SCAN's": 16, "methods_agree_on_the_cells'_order": true, "rates": {"about": "log₁₀ of the rate a second of such a move, from each method's mean barrier, with an assumed prefactor of 10¹³ a second, no field, and the film and the charge unchanged. An error of 0.2 eV is 1.5 powers of ten at 400 °C.", "100 °C": {"r²SCAN": -55.7, "r²SCAN+rVV10": -55.6, "PBEsol": -51.0, "HSE06": -56.6, "DD-PBE0": -61.7, "r²SCAN's_slowest_and_fastest_cells": [-69.8, -47.8]}, "400 °C": {"r²SCAN": -25.1, "r²SCAN+rVV10": -25.0, "PBEsol": -22.5, "HSE06": -25.6, "DD-PBE0": -28.4, "r²SCAN's_slowest_and_fastest_cells": [-32.9, -20.7]}}, "by_cell": {"cell 1": {"search": "232 pulls (46 of them drawing together atoms of the film that had lost a bond) and 10 bands met 199 sites and 7 converged saddles, in 17,627 force calls, of which the last 7,788 gained little or nothing.", "barrier_eV": {"r²SCAN": 4.5, "r²SCAN+rVV10": 4.53, "PBEsol": 4.4, "HSE06": 4.52, "DD-PBE0": 4.76}, "r²SCAN": {"lowest_site": {"film's_bonds_changed": {"broken": {"Si–O": 2, "C–H": 1}, "made": {"Si–C": 1, "Si–H": 1}}, "neighbours_Å": "O 2.03, O 2.04, O 2.51, O 2.67, O 2.73, O 2.78, O 2.87", "guest's_Bader_charge_e": 2.29, "cell's_moment_μB": 0, "film's_strain_energy_eV": 10.35, "atoms_within_3.6_Å_of_the_guest_xyz": "O -0.74 0.12 -1.89; O 0.97 1.79 0.10; O 1.79 -1.47 0.97; O -1.73 0.20 2.03; O 2.04 -1.12 -1.42; O -0.83 -2.65 0.05; O 0.67 -0.08 2.79; Si 1.34 -1.54 2.54; Si 2.74 -2.01 -0.25; Si -0.41 0.47 -3.43; Si -0.80 0.34 3.42; Si 2.03 2.94 -0.31"}, "highest_top": {"distance_from_the_lowest_site_Å": 4.7, "film's_bonds_changed_since_then": {"broken": {"Si–C": 1, "Si–O": 2}, "made": {"Si–O": 2}}, "neighbours_Å": "O 2.03, O 2.06, O 2.42, O 2.46, H 2.58, H 2.62", "guest's_Bader_charge_e": 2.24, "cell's_moment_μB": 0, "lowest_empty_level": {"over_the_film's_valence_edge_eV": 3.88, "share_on_the_guest": 0.57}, "film's_strain_energy_eV": 12.49, "atoms_within_3.6_Å_of_the_guest_xyz": "O -0.26 1.96 -0.44; O 1.32 0.64 1.45; O 1.85 -1.52 0.35; O -0.49 -1.95 1.42; H -0.87 -1.07 -2.17; H 0.96 -0.95 -2.24; Si 2.61 -0.29 1.32; Si 0.87 -2.73 0.88; C 0.03 -1.09 -2.80; Si 0.41 3.42 -0.52"}, "hops": [{"top_eV": 3.33, "top_is": "the highest point of a pull or a band, as no saddle converged", "neighbours_at_the_top_Å": "O 2.03, O 2.07, O 2.43, O 2.52, O 2.70, O 2.85", "next_site_eV": 0.39, "neighbours_there_Å": "O 2.02, C 2.37, O 2.43, O 2.59, O 2.65, O 2.85, O 2.96", "guest_moves_Å": 0.5, "film's_largest_move_Å": 6.0, "lesser_sites_passed": 2}, {"top_eV": 4.5, "top_is": "the highest point of a pull or a band, as no saddle converged", "neighbours_at_the_top_Å": "O 2.03, O 2.06, O 2.42, O 2.46, H 2.58, H 2.62", "next_site_eV": 1.06, "neighbours_there_Å": "O 2.05, O 2.27, C 2.34, O 2.47, O 2.80", "guest_moves_Å": 3.1, "film's_largest_move_Å": 4.3, "lesser_sites_passed": 5}, {"top_eV": 3.06, "top_is": "the highest point of a pull or a band, as no saddle converged", "neighbours_at_the_top_Å": "O 1.98, C 2.25", "next_site_eV": 1.3, "neighbours_there_Å": "O 2.08, O 2.32, C 2.39, O 2.47, O 2.51, H 2.67", "guest_moves_Å": 2.5, "film's_largest_move_Å": 3.0}, {"top_eV": 4.27, "top_is": "the highest point of a pull or a band, as no saddle converged", "neighbours_at_the_top_Å": "O 2.40, O 2.43, C 2.49, O 2.60, O 2.83, O 2.83, O 3.03", "next_site_eV": 2.01, "neighbours_there_Å": "O 2.02, C 2.35, O 2.49, O 2.53, O 2.90, O 3.09", "guest_moves_Å": 1.5, "film's_largest_move_Å": 1.6}, {"top_eV": 4.35, "neighbours_at_the_top_Å": "C 2.11, O 2.38, O 2.46, O 2.59, O 2.69, O 2.82", "next_site_eV": 2.56, "neighbours_there_Å": "C 2.31, O 2.43, O 2.46, O 2.50, Si 2.94, O 3.01, O 3.08", "guest_moves_Å": 0.4, "film's_largest_move_Å": 5.8, "lesser_sites_passed": 3}, {"top_eV": 4.47, "neighbours_at_the_top_Å": "O 2.26, C 2.28, O 2.31, O 2.39, H 2.57, H 2.78", "next_site_eV": 1.51, "neighbours_there_Å": "C 2.29, O 2.33, O 2.46, O 2.54, O 2.59", "guest_moves_Å": 6.0, "film's_largest_move_Å": 6.1, "lesser_sites_passed": 1}], "film's_bonds_changed_at_the_end": {"broken": {"Si–C": 2, "Si–H": 1}, "made": {"Si–O": 2, "C–H": 1}}, "lasting_change_in_the_film_eV": -6.95}}, "cell 2": {"search": "291 pulls (62 of them drawing together atoms of the film that had lost a bond) and 7 bands met 255 sites and 3 converged saddles, in 19,934 force calls, of which the last 7,991 gained little or nothing.", "barrier_eV": {"r²SCAN+rVV10": 6.05, "PBEsol": 5.46, "HSE06": 6.27, "DD-PBE0": 6.82}, "r²SCAN": {"lowest_site": {"film's_bonds_changed": {"broken": {"Si–O": 3, "Si–C": 1, "C–H": 1}, "made": {"Si–Si": 1, "Si–C": 1, "Si–O": 1, "C–H": 1}}, "neighbours_Å": "O 2.05, O 2.07, O 2.40, O 2.51, O 2.55, H 2.81, O 2.85", "cell's_moment_μB": 0, "film's_strain_energy_eV": 10.43, "atoms_within_3.6_Å_of_the_guest_xyz": "O -0.86 1.77 0.58; O -0.84 -1.58 1.04; O -1.24 -0.12 -2.05; O 2.14 -1.04 0.79; O 1.07 0.95 -2.10; H 0.01 0.26 2.80; O 1.17 -2.31 -1.17; H 1.40 1.33 2.47; C 1.08 0.41 2.95; Si -0.16 0.56 -3.17; Si 2.58 -2.16 -0.35; Si 2.13 -1.03 2.47; Si -1.55 -3.00 0.82"}, "highest_top": {"distance_from_the_lowest_site_Å": 2.1, "film's_bonds_changed_since_then": {"broken": {"Si–C": 1}, "made": {"Si–O": 1}}, "neighbours_Å": "O 2.14, O 2.16, O 2.30, O 2.45, O 2.46, O 2.59, C 2.77", "cell's_moment_μB": 0, "highest_filled_level": {"over_the_film's_valence_edge_eV": 0.9, "share_on_the_guest": 0.07}, "lowest_empty_level": {"over_the_film's_valence_edge_eV": 3.95, "share_on_the_guest": 0.5}, "film's_strain_energy_eV": 11.33, "atoms_within_3.6_Å_of_the_guest_xyz": "O 0.62 -0.59 1.96; O -1.14 1.42 -1.17; O 1.49 1.75 -0.11; O -1.35 -1.78 1.01; O -0.98 -1.07 -1.99; O 1.12 -2.17 -0.87; Si 0.19 2.47 -0.91; C 1.45 -0.03 -2.35; Si -2.09 0.11 -1.85; Si 0.63 -1.57 -2.36; Si 0.01 -2.06 2.04; O -2.96 -0.46 -0.61; Si -2.81 -1.02 0.94; O -2.70 0.36 1.77; H 2.51 -0.13 -2.11; H 1.30 0.68 -3.16; O -0.39 3.49 0.20; H 0.52 2.05 2.82"}, "hops": [{"top_is": "the highest point of a pull or a band, as no saddle converged", "neighbours_at_the_top_Å": "O 2.14, O 2.16, O 2.30, O 2.45, O 2.46, O 2.59, C 2.77", "next_site_eV": 1.02, "neighbours_there_Å": "O 2.11, O 2.43, O 2.45, O 2.45, O 2.46, C 2.49, O 2.55", "guest_moves_Å": 1.8, "film's_largest_move_Å": 3.3, "lesser_sites_passed": 1}, {"top_eV": 4.45, "top_is": "the highest point of a pull or a band, as no saddle converged", "neighbours_at_the_top_Å": "O 2.05, O 2.42, O 2.43, O 2.43, O 2.52, O 2.53", "next_site_eV": 1.11, "neighbours_there_Å": "O 2.08, C 2.34, O 2.53, O 2.55, O 2.58, O 2.66, O 2.70", "guest_moves_Å": 1.6, "film's_largest_move_Å": 4.9, "lesser_sites_passed": 2}, {"top_eV": 4.87, "top_is": "the highest point of a pull or a band, as no saddle converged", "neighbours_at_the_top_Å": "O 2.31, O 2.33, O 2.33, O 2.33, C 2.41, H 2.62, H 2.72, O 2.74, O 3.15", "next_site_eV": 1.15, "neighbours_there_Å": "O 2.05, C 2.32, O 2.41, O 2.48, O 2.58, O 2.63", "guest_moves_Å": 0.5, "film's_largest_move_Å": 1.8, "lesser_sites_passed": 2}, {"top_eV": 4.44, "top_is": "the highest point of a pull or a band, as no saddle converged", "neighbours_at_the_top_Å": "O 2.06, C 2.33, O 2.42, O 2.47, O 2.60, O 2.65", "next_site_eV": 1.25, "neighbours_there_Å": "O 2.07, C 2.33, O 2.42, O 2.47, O 2.59, O 2.66", "guest_moves_Å": 0.2, "film's_largest_move_Å": 1.9}, {"top_eV": 5.36, "top_is": "the highest point of a pull or a band, as no saddle converged", "neighbours_at_the_top_Å": "O 2.06, H 2.26, H 2.29, O 2.39, O 2.44", "next_site_eV": 1.69, "neighbours_there_Å": "O 2.05, O 2.35, O 2.53, O 2.56, H 2.65, Si 2.71, H 2.73", "guest_moves_Å": 6.2, "film's_largest_move_Å": 4.5, "lesser_sites_passed": 4}, {"top_eV": 4.36, "top_is": "the highest point of a pull or a band, as no saddle converged", "neighbours_at_the_top_Å": "O 2.33, O 2.45, O 2.48, H 2.66, O 2.73", "next_site_eV": 3.13, "neighbours_there_Å": "O 2.32, O 2.42, O 2.46", "guest_moves_Å": 5.3, "film's_largest_move_Å": 1.9, "lesser_sites_passed": 2}], "film's_bonds_changed_at_the_end": {"broken": {"Si–Si": 1, "Si–C": 1, "Si–O": 1, "C–H": 1}, "made": {"Si–O": 3, "Si–C": 1, "C–H": 1}}, "lasting_change_in_the_film_eV": -9.2}}, "cell 3": {"search": "557 pulls (74 of them drawing together atoms of the film that had lost a bond) and 25 bands met 369 sites and 19 converged saddles, in 36,959 force calls, of which the last 2,997 gained little or nothing.", "barrier_eV": {"r²SCAN": 4.65, "r²SCAN+rVV10": 4.66, "PBEsol": 4.37, "HSE06": 4.65, "DD-PBE0": 5.01}, "r²SCAN": {"lowest_site": {"film's_bonds_changed": {"broken": {"Si–O": 3, "C–H": 2}, "made": {"Si–C": 1, "Si–H": 1, "Si–O": 1, "C–H": 1}}, "neighbours_Å": "O 2.04, O 2.07, O 2.51, O 2.52, O 2.54, O 2.58", "guest's_Bader_charge_e": 2.27, "cell's_moment_μB": 0, "lowest_empty_level": {"over_the_film's_valence_edge_eV": 5.07, "share_on_the_guest": 0.41}, "film's_strain_energy_eV": 10.02, "atoms_within_3.6_Å_of_the_guest_xyz": "O -1.92 0.27 0.66; O 0.66 -1.96 0.03; O 1.09 1.50 -1.70; O -1.05 0.36 -2.26; O 0.94 2.28 0.62; O 1.65 0.32 1.96; Si 1.27 1.92 2.20; Si 0.26 1.00 -3.04; H -0.98 1.22 2.85; Si 1.64 2.79 -0.80; Si -3.47 0.15 0.22; Si 1.74 -2.99 0.67"}, "highest_top": {"distance_from_the_lowest_site_Å": 0.9, "film's_bonds_changed_since_then": {"broken": {"Si–O": 1}, "made": {"Si–O": 1}}, "neighbours_Å": "O 1.97, O 2.35, H 2.48, O 2.59, H 2.63, O 2.67", "guest's_Bader_charge_e": 2.29, "cell's_moment_μB": 0, "lowest_empty_level": {"over_the_film's_valence_edge_eV": 2.9, "share_on_the_guest": 0.73}, "film's_strain_energy_eV": 10.86, "atoms_within_3.6_Å_of_the_guest_xyz": "O 0.83 -1.63 0.74; O 0.31 1.95 1.27; H -0.45 -0.88 -2.28; O -0.61 2.31 -1.00; H 0.99 0.24 -2.43; C -0.08 0.10 -2.65; O 1.86 1.77 -0.72; Si 0.71 2.79 -0.14; Si -1.20 1.61 -2.39; O 1.75 0.62 2.92; O -2.67 1.13 -2.02; Si 0.85 1.96 2.89"}, "hops": [{"top_eV": 4.65, "top_is": "the highest point of a pull or a band, as no saddle converged", "neighbours_at_the_top_Å": "O 1.97, O 2.35, H 2.48, O 2.59, H 2.63, O 2.67", "next_site_eV": 0.64, "neighbours_there_Å": "O 2.06, O 2.09, O 2.46, O 2.49, O 2.54, O 2.85", "guest_moves_Å": 4.6, "film's_largest_move_Å": 4.0, "lesser_sites_passed": 3}, {"top_eV": 4.04, "top_is": "the highest point of a pull or a band, as no saddle converged", "neighbours_at_the_top_Å": "O 2.01, O 2.38, O 2.41, O 2.43, H 2.58, H 2.65, H 2.73", "next_site_eV": 0.44, "neighbours_there_Å": "O 2.06, C 2.39, O 2.45, O 2.46, O 2.47, O 2.54", "guest_moves_Å": 5.3, "film's_largest_move_Å": 4.5, "lesser_sites_passed": 4}, {"top_eV": 3.2, "top_is": "the highest point of a pull or a band, as no saddle converged", "neighbours_at_the_top_Å": "H 1.91, O 2.27, C 2.36, O 2.49, O 2.54, O 2.54, O 2.61", "next_site_eV": 1.69, "neighbours_there_Å": "H 1.98, C 2.31, O 2.37, O 2.38, O 2.65, O 2.88", "guest_moves_Å": 3.5, "film's_largest_move_Å": 4.4, "lesser_sites_passed": 2}, {"top_eV": 3.73, "top_is": "the highest point of a pull or a band, as no saddle converged", "neighbours_at_the_top_Å": "H 1.97, H 2.13, H 2.24, O 2.65, O 2.74, O 2.76, O 2.80", "next_site_eV": 1.48, "neighbours_there_Å": "H 1.98, C 2.31, O 2.37, O 2.37, O 2.41", "guest_moves_Å": 4.2, "film's_largest_move_Å": 4.7, "lesser_sites_passed": 1}, {"top_eV": 3.46, "neighbours_at_the_top_Å": "H 1.97, H 2.07, O 2.41, O 2.45, H 2.50, O 2.73", "next_site_eV": 0.97, "neighbours_there_Å": "H 1.98, O 2.40, C 2.41, O 2.41, O 2.47, O 2.53", "guest_moves_Å": 7.6, "film's_largest_move_Å": 6.4, "lesser_sites_passed": 8}, {"top_eV": 2.95, "top_is": "the highest point of a pull or a band, as no saddle converged", "neighbours_at_the_top_Å": "H 1.94, C 2.27, H 2.50, H 2.61, O 2.75, O 2.81", "next_site_eV": 2.54, "neighbours_there_Å": "H 1.99, C 2.35, O 2.42, O 2.50, H 2.53, H 2.53, O 2.67", "guest_moves_Å": 2.8, "film's_largest_move_Å": 2.8}], "film's_bonds_changed_at_the_end": {"broken": {"Si–C": 1, "Si–H": 1, "Si–O": 1, "C–H": 1}, "made": {"Si–O": 3, "C–H": 1}}, "lasting_change_in_the_film_eV": -4.38}}}, "doubts": ["Some of these results are doubtful; see the notes after them."], "notes_on_the_results": {"doubts": ["The highest top in cell 1 is the highest point of a pull or a band, as no saddle converged, so it's rough.", "The highest top in cell 2 is the highest point of a pull or a band, as no saddle converged, so it's rough.", "The highest top in cell 3 is the highest point of a pull or a band, as no saddle converged, so it's rough."]}, "run_times": ["further relaxations at one charge, in r²SCAN at the searches' cutoff, in our DFT code, 3 runs (145 atoms): 1,441 to 5,059 s each on 8 vCPUs (AMD EPYC, Intel Xeon).", "a stretch of the search for hops, in r²SCAN at the searches' cutoff, in our DFT code, 15 runs (145 atoms): 1,595 to 9,896 s each on 16 vCPUs (AMD EPYC, AMD EPYC 9755, Intel Xeon, Intel Xeon 6975P-C, Intel Xeon Platinum 8375C).", "searches for saddles and their ends with a learned potential, and not DFT, 6 runs (145 atoms): 902 to 1,145 s each on one shared H100.", "a stretch of the search for hops, in r²SCAN at the searches' cutoff, in our DFT code, 3 runs (145 atoms): 505 to 1,486 s each on one H100.", "single points in r²SCAN, with the search for lower states, in our DFT code, 12 runs (144 to 145 atoms): 119 to 1,625 s each on 8 vCPUs (AMD EPYC 9755, Intel Xeon 6975P-C, Intel Xeon Platinum 8259CL).", "single points in r²SCAN, then r²SCAN+rVV10, then PBEsol, with the search for lower states, in our DFT code, 7 runs (145 atoms): 179 to 342 s each on 8 vCPUs (AMD EPYC 9755).", "single points in HSE06, then DD-PBE0, with the search for lower states, in our DFT code, 7 runs (145 atoms): 32 to 41 s each on one H100.", "relaxations of the film with the guest taken out, in r²SCAN at the searches' cutoff, in our DFT code, 3 runs (144 atoms): 652 to 1,589 s each on 4 vCPUs (AMD EPYC 9755).", "bands that could complete a lower chain, in r²SCAN at the searches' cutoff, in our DFT code (145 atoms): 57 s on one H100."]}